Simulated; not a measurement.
{"formula": "PdAl", "space_group": "Pm-3m", "property": "relaxed structure and ground state", "method": {"name": "OFR2", "program": "VASP 6.6.1", "in_general": "The crystal is relaxed with density functional theory in VASP, a plane-wave PAW code, using OFR2, a meta-GGA functional that takes the density's Laplacian in place of the orbitals' kinetic energy, with spin. DFT starts from a learned potential's guess (PET-MAD or PET-OMat) where that lies near the starting structure, and from the starting structure too where the guess goes far. A few collinear magnetic orders are tried wherever a moment survives, and the relaxation keeps the starting symmetry unless such an order lowers it. All this is at 0 K, for perfectly ordered crystals, without zero-point energy, spin–orbit coupling, a Hubbard U or long-range dispersion forces. VASP gives the energies, forces and stresses, and our own optimiser moves the atoms and the cell, with the stress corrected for the finite cutoff. In our tests 14 of 17 magnets with up to four atoms gave a result, for 4 to 38 core-hours each, and most larger ones hadn't after three hours on 16 CPUs. Its stress missed its energy's slope by enough to move the volumes of elemental H, Mn and Fe by 4 to 5%, and its forces on Zr were noisy by up to 0.08 eV/Å. Two elements that it doesn't take here converged in it to energies that seem too low by over 0.1 eV per atom, and a compound could do the same.", "caveats": ["In our tests this functional took one or more elements, which it isn't run on, to energies that seem too low by over 0.1 eV per atom. A compound could do the same."]}, "structure": {"cell": {"a": 3.042}, "sites": [["Pd", "1a", 0, 0, 0], ["Al", "1b", 0.5, 0.5, 0.5]], "relaxed_in": "OFR2", "starting_structure": "a calculated one from the Materials Project", "before_relaxation": {"space_group": "Pm-3m", "cell": {"a": 3.051}, "sites": [["Pd", "1a", 0, 0, 0], ["Al", "1b", 0.5, 0.5, 0.5]]}}, "values": {"volume_Å3_per_atom": 14.07, "density_g_per_cm3": 7.87, "formation_energy_eV_per_atom": -0.861, "band_gap_eV": 0.0, "magnetic_order": "none"}, "notes_on_the_results": {"notes": ["Relaxed PdAl: space group Pm-3m, 2 atoms in the primitive cell, 14.07 Å³ per atom, 7.87 g/cm³", "Neighbours: Pd has 8 Al at 2.63 Å and 6 Pd at 3.04 Å. Al has 8 Pd at 2.63 Å and 6 Al at 3.04 Å.", "Formation energy: −0.861 eV per atom, from fcc Pd (space group Fm-3m, ferromagnetic in OFR2, unlike the real metal) and fcc Al (space group Fm-3m).", "Magnetism: no moments. No lower state came from starting with parallel spins.", "Band gap (OFR2): none, so it is a metal. The density of states at the Fermi level, averaged over about 0.1 eV, is 0.31 per eV per atom."]}, "run_times": {"this_calculation": ["VASP, OFR2 single point, 3 runs (2 atoms, light settings): from 22 s (1,372 k-points) to 33 s (1,372 k-points, spin-polarised) on 4 vCPUs (AMD EPYC), summing to 87 s.", "The learned potential PET-OMat, finite-difference Hessian to precondition DFT's relaxation, 2 runs (2 atoms): 8 s each on 4 vCPUs.", "VASP, OFR2 relaxation, 2 runs (2 atoms, 3 steps): 81 s (13×13×13 k-mesh) and 1.8 min (4,000 k-points) on 4 vCPUs (AMD EPYC).", "VASP, OFR2 single point with band energies (2 atoms, 1,458 k-points, bands at 140 k-points): 55 s on 4 vCPUs (AMD EPYC).", "Together these used 23 vCPU-minutes."]}}